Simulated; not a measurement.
{"material": "Al₀.₈₁₂₅Ga₀.₁₈₇₅P/Zn₀.₇₅Mg₀.₂₅S on In₀.₀₆₂₅Ga₀.₉₃₇₅P(110)", "family": "junctions between semiconductors of different families", "design": {"substrate": "In0.0625Ga0.9375P", "face": "110", "first": "Al0.8125Ga0.1875P", "second": "Zn0.75Mg0.25S"}, "junction": "Al₀.₈₁₂₅Ga₀.₁₈₇₅P/Zn₀.₇₅Mg₀.₂₅S on In₀.₀₆₂₅Ga₀.₉₃₇₅P(110)", "substrate": "In0.0625Ga0.9375P", "face": "110", "method": "VASP. Each layer is strained to the substrate's lattice and relaxed in r²SCAN+rVV10. Its band edges are HSE06's, plus the shift that spin–orbit coupling gives the valence edge in r²SCAN. A superlattice of the two, relaxed in r²SCAN, lines them up. An alloy's conduction edge is the centre of its lowest unfolded valley. Its valence edge comes from the centre of its cell's three top levels, split again by the standard three-band formula, with its parents' calculated splitting under this strain and the cell's own strength of spin–orbit coupling.", "check_against_measurements": {"summary": "Against 14 measured junctions between families, the barrier for holes missed by 0.38 eV on average and by up to 0.75. Ten have germanium or its tin alloy as one side, six of them from one laboratory, and all ten steps came out too large in size. Only two join a III–V to a II–VI, and both came out about 0.2 eV too small. The other two, with silicon and copper chloride, came out 0.6 eV too small, and silicon-rich layers were left out of these rules after that was seen. Ten were measured on (001), where the offset depends on the interface's make-up, and all were calculated on (110). Barriers for electrons missed by 0.34 on average, their changes were no better than predicting none, and the gaps weren't scored.", "properties": {"barrier for holes": {"bar": "missed, with values 0.38 eV off on average against a bar of 0.34, though its error in a change is 0.17 where predicting no change has 0.49", "least_change_taken_as_resolved": "0.65 eV"}}, "failed": {"barrier for electrons": "an error in a change of 0.34 eV, against a bar of 0.17 and 0.33 for predicting no change"}}, "limits": "The atoms are at rest and the interfaces abrupt. Each layer is taken as coherent and uniform, whether or not it could be grown so. This method's gaps are mostly too small, by up to about 0.3 eV in cubic III–V compounds, 0.5 in cubic II–VI ones and 0.9 in ZnO, so it can close a narrow gap that is really open. Real interfaces between families mix and dope each other, which is left out. Against the centre of the top levels in cells of 256 atoms, in r²SCAN without spin–orbit coupling, an alloy's valence edge was mostly within 0.04 eV, but up to 0.12 too low in alloys of very unlike anions, whose highest, partly localised level lay up to 0.18 above it. The small cell also mixes the valleys, so the conduction edge can lie 0.3 eV above the cell's lowest level, and is then uncertain by about 0.1.", "definition": "A barrier is the step in energy that a carrier meets in passing from the first layer into the second, as the mean of the superlattice's two interfaces. For electrons it is the second layer's conduction edge less the first's, and for holes the first layer's valence edge less the second's.", "barriers_eV": {"HSE06": {"electrons": 0.286, "holes": 0.997}, "HSE06 with spin–orbit coupling": {"electrons": 0.286, "holes": 1.003}}, "alignment_as_calculated": "of type I, with both carriers in the first layer, though its smaller barrier is near enough to zero for the method's error to change the type", "first_layer": {"material": "Al0.8125Ga0.1875P", "cell": "one special quasirandom structure of 32 atoms", "unstrained_a_by_Vegards_law_A": 5.458, "mean_strain_in_plane_percent": 0.09, "strain_along_growth_axis_percent": -0.03, "mean_tensile_stress_in_plane_GPa": 0.2, "mean_bond_lengths_A": {"Al–P": 2.365, "Ga–P": 2.365}, "band_gap_eV": {"HSE06": 2.262, "HSE06 with spin–orbit coupling": 2.245}, "HSE06_valleys_above_conduction_edge_eV": {"X": [0.01, 0.0, 0.0], "Δ": [0.14, 0.14, 0.14], "L": [1.11, 1.11, 1.12, 1.12], "Γ": [1.62]}, "splitting_of_top_two_valence_bands_from_its_parents_under_this_strain_eV": 0.007, "small_cells_own_highest_level_above_the_valence_edge_eV": -0.001, "structure_before_relaxing": {"cell_A": [[7.726, 0.0, 0.0], [0.0, 10.926, 0.0], [0.0, 0.0, 7.715]], "symbols": ["Al", "P", "Al", "P", "Al", "P", "Al", "P", "Al", "P", "Al", "P", "Al", "P", "Al", "P", "Al", "P", "Al", "P", "Ga", "P", "Ga", "P", "Al", "P", "Al", "P", "Ga", "P", "Al", "P"], "positions_A": [[0.0, 0.0, 0.964], [0.0, 1.366, 2.893], [1.931, 2.732, 2.893], [1.931, 4.097, 0.964], [0.0, 0.0, 4.822], [0.0, 1.366, 6.75], [1.931, 2.732, 6.75], [1.931, 4.097, 4.822], [0.0, 5.463, 0.964], [0.0, 6.829, 2.893], [1.931, 8.194, 2.893], [1.931, 9.56, 0.964], [0.0, 5.463, 4.822], [0.0, 6.829, 6.75], [1.931, 8.194, 6.75], [1.931, 9.56, 4.822], [3.863, 0.0, 0.964], [3.863, 1.366, 2.893], [5.794, 2.732, 2.893], [5.794, 4.097, 0.964], [3.863, 0.0, 4.822], [3.863, 1.366, 6.75], [5.794, 2.732, 6.75], [5.794, 4.097, 4.822], [3.863, 5.463, 0.964], [3.863, 6.829, 2.893], [5.794, 8.194, 2.893], [5.794, 9.56, 0.964], [3.863, 5.463, 4.822], [3.863, 6.829, 6.75], [5.794, 8.194, 6.75], [5.794, 9.56, 4.822]]}, "structure_after_relaxing": {"cell_A": [[7.726, 0.0, 0.0], [0.0, 10.926, 0.0], [0.0, 0.0, 7.717]], "symbols": ["Al", "P", "Al", "P", "Al", "P", "Al", "P", "Al", "P", "Al", "P", "Al", "P", "Al", "P", "Al", "P", "Al", "P", "Ga", "P", "Ga", "P", "Al", "P", "Al", "P", "Ga", "P", "Al", "P"], "positions_A": [[-0.001, 0.001, 0.965], [-0.0, 1.367, 2.895], [1.933, 2.731, 2.895], [1.933, 4.096, 0.964], [-0.002, 0.002, 4.823], [0.0, 1.368, 6.751], [1.932, 2.733, 6.75], [1.931, 4.098, 4.823], [0.0, 5.461, 0.963], [-0.001, 6.829, 2.895], [1.933, 8.194, 2.895], [1.933, 9.561, 0.963], [0.0, 5.463, 4.825], [-0.0, 6.83, 6.751], [1.933, 8.194, 6.75], [1.931, 9.562, 4.824], [3.865, -0.001, 0.965], [3.863, 1.366, 2.893], [5.793, 2.729, 2.895], [5.793, 4.096, 0.965], [3.864, 0.002, 4.824], [3.862, 1.366, 6.753], [5.792, 2.732, 6.75], [5.795, 4.097, 4.822], [3.863, 5.46, 0.963], [3.864, 6.827, 2.893], [5.793, 8.194, 2.895], [5.794, 9.559, 0.965], [3.864, 5.462, 4.824], [3.863, 6.829, 6.753], [5.793, 8.194, 6.751], [5.795, 9.561, 4.823]]}}, "second_layer": {"material": "Zn0.75Mg0.25S", "cell": "one special quasirandom structure of 32 atoms", "unstrained_a_by_Vegards_law_A": 5.44, "mean_strain_in_plane_percent": 0.42, "strain_along_growth_axis_percent": -0.28, "mean_tensile_stress_in_plane_GPa": 0.6, "mean_bond_lengths_A": {"Mg–S": 2.422, "Zn–S": 2.34}, "band_gap_eV": {"HSE06": 3.546, "HSE06 with spin–orbit coupling": 3.534}, "HSE06_valleys_above_conduction_edge_eV": {"Γ": [0.0], "X": [0.87, 0.86, 0.85], "Δ": [1.03, 1.02, 1.02], "L": [1.24, 1.24, 1.33, 1.33]}, "splitting_of_top_two_valence_bands_from_its_parents_under_this_strain_eV": 0.031, "small_cells_own_highest_level_above_the_valence_edge_eV": -0.004, "structure_before_relaxing": {"cell_A": [[7.726, 0.0, 0.0], [0.0, 10.926, 0.0], [0.0, 0.0, 7.674]], "symbols": ["Zn", "S", "Zn", "S", "Zn", "S", "Zn", "S", "Zn", "S", "Zn", "S", "Mg", "S", "Mg", "S", "Zn", "S", "Zn", "S", "Mg", "S", "Zn", "S", "Zn", "S", "Zn", "S", "Mg", "S", "Zn", "S"], "positions_A": [[0.0, 0.0, 0.959], [0.0, 1.366, 2.878], [1.931, 2.732, 2.878], [1.931, 4.097, 0.959], [0.0, 0.0, 4.796], [0.0, 1.366, 6.715], [1.931, 2.732, 6.715], [1.931, 4.097, 4.796], [0.0, 5.463, 0.959], [0.0, 6.829, 2.878], [1.931, 8.194, 2.878], [1.931, 9.56, 0.959], [0.0, 5.463, 4.796], [0.0, 6.829, 6.715], [1.931, 8.194, 6.715], [1.931, 9.56, 4.796], [3.863, 0.0, 0.959], [3.863, 1.366, 2.878], [5.794, 2.732, 2.878], [5.794, 4.097, 0.959], [3.863, 0.0, 4.796], [3.863, 1.366, 6.715], [5.794, 2.732, 6.715], [5.794, 4.097, 4.796], [3.863, 5.463, 0.959], [3.863, 6.829, 2.878], [5.794, 8.194, 2.878], [5.794, 9.56, 0.959], [3.863, 5.463, 4.796], [3.863, 6.829, 6.715], [5.794, 8.194, 6.715], [5.794, 9.56, 4.796]]}, "structure_after_relaxing": {"cell_A": [[7.726, 0.0, 0.0], [0.0, 10.926, 0.0], [0.0, 0.0, 7.672]], "symbols": ["Zn", "S", "Zn", "S", "Zn", "S", "Zn", "S", "Zn", "S", "Zn", "S", "Mg", "S", "Mg", "S", "Zn", "S", "Zn", "S", "Mg", "S", "Zn", "S", "Zn", "S", "Zn", "S", "Mg", "S", "Zn", "S"], "positions_A": [[-0.008, 0.021, 0.971], [-0.006, 1.372, 2.87], [1.924, 2.711, 2.845], [1.927, 4.111, 0.96], [-0.004, 0.012, 4.782], [-0.0, 1.355, 6.72], [1.924, 2.709, 6.744], [1.93, 3.996, 4.794], [-0.008, 5.444, 0.97], [0.004, 6.871, 2.814], [1.924, 8.22, 2.842], [1.931, 9.649, 1.007], [-0.019, 5.427, 4.773], [-0.062, 6.808, 6.762], [1.906, 8.203, 6.744], [1.884, 9.568, 4.744], [3.871, 0.022, 0.971], [3.867, 1.416, 2.818], [5.801, 2.707, 2.844], [5.801, 4.098, 0.968], [3.885, 0.008, 4.786], [3.864, 1.402, 6.773], [5.803, 2.706, 6.75], [5.789, 3.975, 4.792], [3.874, 5.45, 0.974], [3.864, 6.886, 2.827], [5.806, 8.212, 2.84], [5.795, 9.602, 0.958], [3.873, 5.44, 4.792], [3.911, 6.838, 6.769], [5.803, 8.209, 6.747], [5.858, 9.514, 4.795]]}}, "superlattice_before_relaxing": {"cell_A": [[7.726, 0.0, 0.0], [0.0, 10.926, 0.0], [0.0, 0.0, 30.777]], "symbols": ["Al", "P", "Al", "P", "Al", "P", "Al", "P", "Al", "P", "Al", "P", "Al", "P", "Al", "P", "Al", "P", "Al", "P", "Ga", "P", "Ga", "P", "Al", "P", "Al", "P", "Ga", "P", "Al", "P", "Al", "P", "Al", "P", "Al", "P", "Al", "P", "Al", "P", "Al", "P", "Al", "P", "Al", "P", "Al", "P", "Al", "P", "Ga", "P", "Ga", "P", "Al", "P", "Al", "P", "Ga", "P", "Al", "P", "Zn", "S", "Zn", "S", "Zn", "S", "Zn", "S", "Zn", "S", "Zn", "S", "Mg", "S", "Mg", "S", "Zn", "S", "Zn", "S", "Mg", "S", "Zn", "S", "Zn", "S", "Zn", "S", "Mg", "S", "Zn", "S", "Zn", "S", "Zn", "S", "Zn", "S", "Zn", "S", "Zn", "S", "Zn", "S", "Mg", "S", "Mg", "S", "Zn", "S", "Zn", "S", "Mg", "S", "Zn", "S", "Zn", "S", "Zn", "S", "Mg", "S", "Zn", "S"], "positions_A": [[7.725, 0.001, 0.965], [7.726, 1.367, 2.895], [1.933, 2.731, 2.895], [1.933, 4.096, 0.964], [7.724, 0.002, 4.823], [0.0, 1.368, 6.751], [1.932, 2.733, 6.75], [1.931, 4.098, 4.823], [0.0, 5.461, 0.963], [7.725, 6.829, 2.895], [1.933, 8.194, 2.895], [1.933, 9.561, 0.963], [0.0, 5.463, 4.825], [7.726, 6.83, 6.751], [1.933, 8.194, 6.75], [1.931, 9.562, 4.824], [3.865, 10.925, 0.965], [3.863, 1.366, 2.893], [5.793, 2.729, 2.895], [5.793, 4.096, 0.965], [3.864, 0.002, 4.824], [3.862, 1.366, 6.753], [5.792, 2.732, 6.75], [5.795, 4.097, 4.822], [3.863, 5.46, 0.963], [3.864, 6.827, 2.893], [5.793, 8.194, 2.895], [5.794, 9.559, 0.965], [3.864, 5.462, 4.824], [3.863, 6.829, 6.753], [5.793, 8.194, 6.751], [5.795, 9.561, 4.823], [7.725, 0.001, 8.681], [7.726, 1.367, 10.612], [1.933, 2.731, 10.612], [1.933, 4.096, 8.681], [7.724, 0.002, 12.54], [0.0, 1.368, 14.468], [1.932, 2.733, 14.467], [1.931, 4.098, 12.539], [0.0, 5.461, 8.68], [7.725, 6.829, 10.612], [1.933, 8.194, 10.612], [1.933, 9.561, 8.68], [0.0, 5.463, 12.541], [7.726, 6.83, 14.468], [1.933, 8.194, 14.467], [1.931, 9.562, 12.541], [3.865, 10.925, 8.681], [3.863, 1.366, 10.61], [5.793, 2.729, 10.611], [5.793, 4.096, 8.682], [3.864, 0.002, 12.54], [3.862, 1.366, 14.47], [5.792, 2.732, 14.467], [5.795, 4.097, 12.538], [3.863, 5.46, 8.68], [3.864, 6.827, 10.61], [5.793, 8.194, 10.612], [5.794, 9.559, 8.681], [3.864, 5.462, 12.541], [3.863, 6.829, 14.469], [5.793, 8.194, 14.467], [5.795, 9.561, 12.54], [7.718, 0.021, 16.404], [7.72, 1.372, 18.303], [1.924, 2.711, 18.278], [1.927, 4.111, 16.393], [7.722, 0.012, 20.215], [7.726, 1.355, 22.153], [1.924, 2.709, 22.178], [1.93, 3.996, 20.227], [7.718, 5.444, 16.403], [0.004, 6.871, 18.247], [1.924, 8.22, 18.275], [1.931, 9.649, 16.441], [7.706, 5.427, 20.206], [7.664, 6.808, 22.196], [1.906, 8.203, 22.178], [1.884, 9.568, 20.177], [3.871, 0.022, 16.404], [3.867, 1.416, 18.252], [5.801, 2.707, 18.277], [5.801, 4.098, 16.401], [3.885, 0.008, 20.219], [3.864, 1.402, 22.207], [5.803, 2.706, 22.183], [5.789, 3.975, 20.226], [3.874, 5.45, 16.407], [3.864, 6.886, 18.26], [5.806, 8.212, 18.273], [5.795, 9.602, 16.391], [3.873, 5.44, 20.225], [3.911, 6.838, 22.203], [5.803, 8.209, 22.18], [5.858, 9.514, 20.228], [7.718, 0.021, 24.076], [7.72, 1.372, 25.975], [1.924, 2.711, 25.95], [1.927, 4.111, 24.065], [7.722, 0.012, 27.887], [7.726, 1.355, 29.825], [1.924, 2.709, 29.849], [1.93, 3.996, 27.899], [7.718, 5.444, 24.075], [0.004, 6.871, 25.919], [1.924, 8.22, 25.947], [1.931, 9.649, 24.113], [7.706, 5.427, 27.878], [7.664, 6.808, 29.867], [1.906, 8.203, 29.85], [1.884, 9.568, 27.849], [3.871, 0.022, 24.076], [3.867, 1.416, 25.924], [5.801, 2.707, 25.949], [5.801, 4.098, 24.073], [3.885, 0.008, 27.891], [3.864, 1.402, 29.879], [5.803, 2.706, 29.855], [5.789, 3.975, 27.897], [3.874, 5.45, 24.079], [3.864, 6.886, 25.932], [5.806, 8.212, 25.945], [5.795, 9.602, 24.063], [3.873, 5.44, 27.897], [3.911, 6.838, 29.874], [5.803, 8.209, 29.852], [5.858, 9.514, 27.9]]}, "superlattice_after_relaxing": {"cell_A": [[7.726, 0.0, 0.0], [0.0, 10.926, 0.0], [0.0, 0.0, 30.777]], "symbols": ["Al", "P", "Al", "P", "Al", "P", "Al", "P", "Al", "P", "Al", "P", "Al", "P", "Al", "P", "Al", "P", "Al", "P", "Ga", "P", "Ga", "P", "Al", "P", "Al", "P", "Ga", "P", "Al", "P", "Al", "P", "Al", "P", "Al", "P", "Al", "P", "Al", "P", "Al", "P", "Al", "P", "Al", "P", "Al", "P", "Al", "P", "Ga", "P", "Ga", "P", "Al", "P", "Al", "P", "Ga", "P", "Al", "P", "Zn", "S", "Zn", "S", "Zn", "S", "Zn", "S", "Zn", "S", "Zn", "S", "Mg", "S", "Mg", "S", "Zn", "S", "Zn", "S", "Mg", "S", "Zn", "S", "Zn", "S", "Zn", "S", "Mg", "S", "Zn", "S", "Zn", "S", "Zn", "S", "Zn", "S", "Zn", "S", "Zn", "S", "Zn", "S", "Mg", "S", "Mg", "S", "Zn", "S", "Zn", "S", "Mg", "S", "Zn", "S", "Zn", "S", "Zn", "S", "Mg", "S", "Zn", "S"], "positions_A": [[7.727, 0.052, 1.005], [7.723, 1.471, 2.895], [1.932, 2.834, 2.906], [1.929, 4.162, 0.956], [7.725, 0.096, 4.825], [-0.0, 1.461, 6.757], [1.931, 2.829, 6.766], [1.929, 4.195, 4.84], [-0.011, 5.487, 1.022], [7.727, 6.925, 2.896], [1.933, 8.302, 2.917], [1.935, 9.673, 1.019], [0.002, 5.565, 4.835], [7.726, 6.928, 6.763], [1.933, 8.29, 6.779], [1.929, 9.651, 4.856], [3.864, 10.985, 1.035], [3.866, 1.473, 2.918], [5.794, 2.83, 2.931], [5.796, 4.142, 0.982], [3.861, 0.091, 4.838], [3.86, 1.461, 6.764], [5.791, 2.825, 6.771], [5.797, 4.2, 4.851], [3.874, 5.488, 1.008], [3.861, 6.92, 2.889], [5.792, 8.291, 2.902], [5.793, 9.643, 0.971], [3.863, 5.559, 4.832], [3.863, 6.926, 6.763], [5.793, 8.291, 6.768], [5.795, 9.652, 4.837], [7.724, 0.096, 8.689], [7.725, 1.459, 10.621], [1.931, 2.825, 10.635], [1.932, 4.19, 8.701], [7.726, 0.098, 12.552], [0.008, 1.434, 14.49], [1.93, 2.789, 14.47], [1.93, 4.192, 12.571], [-0.001, 5.556, 8.687], [7.724, 6.922, 10.615], [1.931, 8.287, 10.634], [1.932, 9.657, 8.706], [0.002, 5.565, 12.548], [7.725, 6.901, 14.475], [1.933, 8.232, 14.454], [1.931, 9.652, 12.567], [3.864, 11.019, 8.689], [3.862, 1.462, 10.611], [5.793, 2.822, 10.629], [5.794, 4.191, 8.703], [3.861, 0.098, 12.537], [3.852, 1.434, 14.469], [5.791, 2.749, 14.419], [5.795, 4.196, 12.56], [3.863, 5.554, 8.688], [3.864, 6.922, 10.615], [5.793, 8.289, 10.635], [5.794, 9.654, 8.702], [3.862, 5.563, 12.55], [3.862, 6.892, 14.487], [5.791, 8.233, 14.463], [5.794, 9.654, 12.573], [7.722, 0.001, 16.321], [7.721, 1.259, 18.299], [1.925, 2.595, 18.27], [1.929, 4.057, 16.405], [7.721, -0.09, 20.211], [7.726, 1.253, 22.149], [1.923, 2.609, 22.16], [1.931, 3.894, 20.209], [7.716, 5.465, 16.3], [-0.0, 6.772, 18.252], [1.92, 8.108, 18.243], [1.932, 9.526, 16.366], [7.712, 5.326, 20.201], [7.673, 6.712, 22.185], [1.918, 8.107, 22.14], [1.885, 9.471, 20.138], [3.866, -0.001, 16.283], [3.867, 1.303, 18.224], [5.803, 2.604, 18.244], [5.796, 4.061, 16.397], [3.878, -0.084, 20.201], [3.864, 1.299, 22.195], [5.804, 2.606, 22.161], [5.794, 3.872, 20.199], [3.872, 5.468, 16.322], [3.861, 6.793, 18.27], [5.803, 8.105, 18.279], [5.793, 9.52, 16.387], [3.876, 5.328, 20.208], [3.911, 6.729, 22.184], [5.802, 8.102, 22.158], [5.849, 9.424, 20.218], [7.718, -0.086, 24.07], [7.72, 1.267, 25.971], [1.923, 2.61, 25.932], [1.926, 4.011, 24.049], [7.72, -0.096, 27.883], [7.728, 1.289, 29.818], [1.921, 2.718, 29.904], [1.931, 3.897, 27.873], [7.717, 5.35, 24.067], [0.003, 6.767, 25.923], [1.923, 8.116, 25.918], [1.933, 9.54, 24.083], [7.712, 5.322, 27.878], [7.66, 6.744, 29.869], [1.918, 8.16, 29.847], [1.887, 9.469, 27.818], [3.872, -0.082, 24.069], [3.867, 1.312, 25.922], [5.803, 2.607, 25.935], [5.8, 3.997, 24.056], [3.879, -0.084, 27.897], [3.864, 1.336, 29.893], [5.808, 2.713, 29.922], [5.795, 3.874, 27.88], [3.872, 5.353, 24.068], [3.863, 6.782, 25.928], [5.806, 8.112, 25.932], [5.794, 9.493, 24.045], [3.877, 5.323, 27.876], [3.925, 6.761, 29.858], [5.803, 8.23, 29.907], [5.849, 9.422, 27.875]]}, "run_times": ["r²SCAN+rVV10 relaxation of a strained layer in VASP, 2 runs (32 atoms): 411 to 2,464 s each on 16 vCPUs (AMD EPYC).", "r²SCAN and HSE06 levels of a strained layer in VASP, 2 runs (32 atoms): 786 to 1,124 s each on 16 vCPUs (AMD EPYC).", "r²SCAN levels of a strained layer, without and with spin–orbit coupling, in VASP, 2 runs (32 atoms): 287 to 464 s each on 16 vCPUs (AMD EPYC).", "r²SCAN relaxation of the superlattice in VASP (128 atoms): 2,680 s on 60 vCPUs (AMD EPYC)."]}